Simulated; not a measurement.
{"formula": "Y11Cu4In9", "space_group": "Cmmm", "property": "orbital make-up of the electronic states", "method": {"name": "r²SCAN, with Löwdin's projections of the states", "program": "our DFT code", "known_error": "In our tests on 61 crystals, our DFT code and VASP agreed within 0.05 eV on a centre and 1 point on a share nine times in ten, but another choice of orbitals often changes a share by 10 to 60% of itself, and typically moves a centre by 0.1 eV, or by 0.3 for an early metal's d and 0.7 for a metal's p."}, "notes": ["Our DFT code projects the states on free atoms' orbitals, made orthogonal by Löwdin's method, and our own script averages over energy, so counts and shares are approximate.", "A shell's centre is the mean energy of the middle 80% of its filled states, over all its element's atoms, and its marks are the means around their 10% and 90% points. Its count includes its share of the bonds, so a formally empty shell has one too.", "Energies are from the Fermi level, and states are counted down to −12 eV, or −17 for Y 4d, In 5s and In 5p. A shell may have gaps between its marks, so its centre is a mean and needn't be a level. Weight in a distant band can pull a mark far out, and the centre too.", "Densities of states are of both spins, and are converged to about 5%, except beside narrow peaks and in dips. Those at the Fermi level are averaged over about 0.1 eV, so beside a steep edge they take in its tail.", "The rest of the states lies in shells that aren't named, such as most elements' outer s, or in no orbital, as between the atoms. Most metals' empty p shells aren't projected on, so their neighbours' counts and shares take in part of that weight.", "The d shell of Y is wide enough to take in part of the neighbours' states, so its weight in the filled states and at the Fermi level can be too high.", "These states are calculated without spin–orbit coupling, which would split In 5p."], "caution": "The crystal's structure or ground state is in some doubt; see the notes after the results.", "values": {"filled_shells": {"Y 4d": {"electrons_per_atom": 2.1, "centre_eV": -2.0, "lower_mark_eV": -5.3, "upper_mark_eV": -0.2}, "Cu 3d": {"electrons_per_atom": 9.7, "centre_eV": -3.47, "lower_mark_eV": -3.7, "upper_mark_eV": -3.1}, "In 5s": {"electrons_per_atom": 1.1, "centre_eV": -5.89, "lower_mark_eV": -7.5, "upper_mark_eV": -2.9}, "In 5p": {"electrons_per_atom": 2.4, "centre_eV": -2.21, "lower_mark_eV": -5.2, "upper_mark_eV": -0.6}}, "states_at_the_fermi_level_per_eV_per_atom": 0.62, "mean_states_per_eV_per_atom_in_ranges_from_the_fermi_level": {"−1.5 to 0 eV": 0.58, "−0.3 to 0 eV": 0.62, "0 to 0.3 eV": 0.55, "0 to 1.5 eV": 0.69}, "shares_at_the_fermi_level_percent": {"Y 4d": 67, "In 5p": 20, "Cu 3d": 3, "In 5s": 2, "the rest": 9}, "states_at_the_fermi_level_per_eV_per_atom_of_its_element": {"Y 4d": 0.9, "Cu 3d": 0.098, "In 5s": 0.029, "In 5p": 0.32}}, "structure": {"cell": {"a": 14.415, "b": 21.69, "c": 3.713}, "sites": [["Y", "2a", 0, 0, 0], ["Y", "4g", 0.3082, 0, 0], ["Y", "4i", 0, 0.162, 0], ["Y", "4i", 0, 0.3721, 0], ["Y", "8p", 0.244, 0.1706, 0], ["Cu", "8q", 0.1503, 0.4002, 0.5], ["In", "2c", 0.5, 0, 0.5], ["In", "8q", 0.1057, 0.2637, 0.5], ["In", "8q", 0.1465, 0.0718, 0.5]], "relaxed_in": "r²SCAN", "starting_structure": "a calculated one from the Alexandria database"}, "ground_state": {"method": "r²SCAN", "program": "our DFT code", "energy_above_hull_meV_per_atom": 3, "magnetic_order": "none", "kind_of_order_is_decided_in_this_method": false}, "notes_on_the_results": {"notes": ["Within 1.5 eV of the Fermi level the density of states, per eV and atom and averaged over about 0.1 eV, is highest (0.94) at the upper end of that range. Within 1.5 eV of the Fermi level it is lowest (0.46) at −0.60 eV.", "The remaining notes are on the crystal's structure and ground state.", "The magnetic order is undecided, since the lowest states are too close to rank with confidence."]}, "run_times": {"this_property": ["Our DFT code, r²SCAN single point with density of states (24 atoms, 90 k-points, 648-point k-mesh for the density of states): 78 s on 16 vCPUs (AMD EPYC)."]}}